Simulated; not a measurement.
{"formula": "Ca2Sb2O2Se3", "space_group": "C2/m", "property": "Seebeck coefficient against doping and temperature", "of": {"carriers": "holes"}, "method": {"name": "Boltzmann equation at a constant relaxation time, on r²SCAN's bands with spin–orbit coupling", "program": "The DFT code and BoltzTraP2 26.3.1", "known_error": "In our tests on 18 doped crystals with gaps under 1 eV in r²SCAN, it missed 76 measured coefficients by 24 μV/K in the median, and nine in ten by under 100."}, "notes": ["BoltzTraP2 interpolated the bands from 604 k-points that symmetry leaves distinct, and misses further points near the edges by about 2 meV.", "Each mass is that of one parabolic band with as many holes and the same conductivity or Seebeck coefficient. Those are of the holes alone, and count the undoped crystal's own among them.", "The values without an axis are for grains of all orientations side by side. In so low a symmetry the axes are the conductivity's principal ones, which are found anew at each doping and temperature.", "While one sign of carrier conducts, the coefficient depends on how the relaxation time changes with energy, and not on its length. The second set of values has scattering in proportion to the density of states, which in doped crystals missed measurements by more, nearly always falling short, and sometimes had the wrong sign.", "Doping only moves the Fermi level in the static crystal's bands, which is crude at 10²¹ per cm³. Phonon drag and polarons are left out, and whether the crystal can be so doped or so heated isn't calculated."], "caution": "Some of these results are doubtful; see the notes after them.", "structure": {"cell": {"a": 12.988, "b": 3.924, "c": 9.194, "beta": 122.1}, "sites": [["Ca", "4i", 0.1129, 0, 0.4014], ["Sb", "4i", 0.305, 0, 0.8567], ["O", "4i", 0.3133, 0, 0.648], ["Se", "2a", 0, 0, 0], ["Se", "4i", 0.3758, 0, 0.3034]], "relaxed_in": "r²SCAN", "starting_structure": "a calculated one, made by putting other elements into a structure from the Materials Project or the Crystallography Open Database and relaxing it with the learned potential PET-OMat"}, "values": {"net_doping_per_cm3": [1e+18, 1e+19, 1e+20, 1e+21], "seebeck_coefficient_microvolt_per_K": {"300 K": [368, 181, 56, null], "600 K": [278, 268, 117, null], "900 K": [30, 231, 170, null]}, "seebeck_coefficient_with_scattering_by_density_of_states_microvolt_per_K": {"300 K": [317, 137, 25, null], "600 K": [331, 211, 55, null], "900 K": [193, 222, 88, null]}, "seebeck_coefficient_by_axis_microvolt_per_K": {"best conducting": {"300 K": [364, 177, 52, null], "600 K": [271, 261, 111, null], "900 K": [12, 219, 163, null]}, "second": {"300 K": [379, 192, 64, null], "600 K": [288, 284, 129, null], "900 K": [53, 252, 183, null]}, "third": {"300 K": [366, 179, 54, null], "600 K": [298, 266, 116, null], "900 K": [112, 249, 171, null]}}, "conductivity_over_relaxation_time_1e18_per_ohm_m_s": {"300 K": [0.11, 1.0, 9.2, null], "600 K": [0.15, 0.99, 9.0, null], "900 K": [0.76, 1.2, 8.6, null]}, "conductivity_over_relaxation_time_by_axis_1e18_per_ohm_m_s": {"best conducting": {"300 K": [0.22, 2.1, 17, null], "600 K": [0.29, 1.9, 16, null], "900 K": [1.5, 2.2, 16, null]}, "second": {"300 K": [0.082, 0.84, 8.9, null], "600 K": [0.13, 0.87, 8.8, null], "900 K": [0.69, 1.1, 8.7, null]}, "third": {"300 K": [0.021, 0.2, 1.7, null], "600 K": [0.028, 0.19, 1.7, null], "900 K": [0.13, 0.22, 1.6, null]}}, "undoped_seebeck_coefficient_microvolt_per_K": {"300 K": 48, "600 K": 1, "900 K": -11}, "undoped_seebeck_coefficient_with_scattering_by_density_of_states_microvolt_per_K": {"300 K": 424, "600 K": 240, "900 K": 177}, "undoped_seebeck_coefficient_by_axis_microvolt_per_K": {"best conducting": {"300 K": 67, "600 K": -8, "900 K": -30}, "second": {"300 K": -16, "600 K": 3, "900 K": 11}, "third": {"300 K": 136, "600 K": 81, "900 K": 82}}, "undoped_conductivity_over_relaxation_time_1e18_per_ohm_m_s": {"300 K": 0.00071, "600 K": 0.11, "900 K": 0.75}, "undoped_conductivity_over_relaxation_time_by_axis_1e18_per_ohm_m_s": {"best conducting": {"300 K": 0.0014, "600 K": 0.21, "900 K": 1.4}, "second": {"300 K": 0.00058, "600 K": 0.092, "900 K": 0.68}, "third": {"300 K": 0.00013, "600 K": 0.019, "900 K": 0.13}}, "undoped_carriers_of_each_sign_per_cm3": {"300 K": 3600000000000000.0, "600 K": 5.8e+17, "900 K": 4.4e+18}, "fermi_level_below_the_valence_band_top_eV": {"300 K": [-0.04, 0.03, 0.19, null], "600 K": [-0.14, -0.02, 0.17, null], "900 K": [-0.15, -0.08, 0.14, null]}, "conductivity_mass_in_electron_masses": {"300 K": [0.26, 0.27, 0.31, null], "600 K": [0.28, 0.29, 0.31, null], "900 K": [0.3, 0.31, 0.33, null]}, "seebeck_mass_in_electron_masses": {"300 K": [0.38, 0.38, 0.41, null], "600 K": [0.4, 0.4, 0.47, null], "900 K": [0.46, 0.46, 0.54, null]}, "highest_power_factor_over_relaxation_time_1e10_W_per_m_K2_s": {"300 K": 5.6, "600 K": 19, "900 K": 37}, "doping_at_that_power_factor_per_cm3": {"300 K": 4e+20, "600 K": 5e+20, "900 K": 5e+20}, "seebeck_coefficient_at_that_power_factor_microvolt_per_K": {"300 K": 39, "600 K": 70, "900 K": 97}, "with_a_coefficient_of_at_least_100_microvolt_per_K": {"highest_power_factor_over_relaxation_time_1e10_W_per_m_K2_s": {"300 K": 3.6, "600 K": 14, "900 K": 37}, "doping_at_that_power_factor_per_cm3": {"300 K": 2e+19, "600 K": 2e+20, "900 K": 5e+20}, "seebeck_coefficient_at_that_power_factor_microvolt_per_K": {"300 K": 136, "600 K": 101, "900 K": 101}}, "gap_of_these_bands_eV": 0.41}, "ground_state": {"method": "r²SCAN", "program": "dft", "energy_above_hull_meV_per_atom": 4, "magnetic_order": "none"}, "notes_on_the_results": {"notes": ["The undoped crystal's own electrons and holes change the coefficient by 10 μV/K or more up to 10¹⁸ per cm³ at 600 K and up to 10¹⁹ at 900 K, and the second set's often at heavier doping and lower temperature too. Those values hang on the gap, and on giving electrons and holes the same relaxation time. r²SCAN usually makes a gap too narrow. HSE06 gives these bands a gap of 0.63 eV.", "The bands have a gap of 0.41 eV, against a gap of 0.44 eV without spin–orbit coupling.", "Within 0.3 eV of their top, the valence bands have maxima at the zone-boundary point k = (1, 0, 0) (one valley) and at a point near k = (0, 0.22, 0.5) (2 valleys, 0.28 eV lower). Here k is in the reciprocal axes of the conventional cell. Valleys with a barrier of under 15 meV between them count as one.", "The undoped values hang on the gap, and the coefficient above all on the assumption that electrons and holes have the same relaxation time. At 900 K the two sets disagree even in its sign, so the bands alone don't settle it. At 300 K they hold only for a perfect crystal, since a real one's defects can outnumber so few carriers.", "A null Seebeck coefficient at one doping is where the Fermi level would lie over 0.5 eV beyond the gap, which wasn't calculated.", "The highest power factor is sought among the dopings of 10¹⁷ to 10²¹ per cm³ that give the coefficient the carriers' own sign, and leave the Fermi level within 0.5 eV of the gap. At 300, 600 and 900 K its coefficient is under 100 μV/K in size, so the carriers' own conduction of heat would leave a poor thermoelectric.", "The remaining notes are on the crystal's structure and ground state.", "In r²SCAN, a gap as narrow as this crystal's is often half the real one, or less."]}, "run_times": {"this_property": ["r²SCAN+SOC single point with band energies, 4 runs (9 atoms, 108 k-points): from 23 s (bands at 51 k-points) to 61 s (bands at 275 k-points) on 16 vCPUs (AMD EPYC), summing to 2.7 min.", "BoltzTraP2, band interpolation and Boltzmann transport (9 atoms, 3 bands, 604 irreducible k-points): 28 s on 4 vCPUs (AMD EPYC).", "BoltzTraP2, band interpolation and search for valleys (9 atoms, 3 bands, 604 irreducible k-points): 25 s on 4 vCPUs (AMD EPYC).", "Together these used 46 vCPU-minutes."]}}